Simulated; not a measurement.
{"formula": "AgAlTe2", "space_group": "Pmn2_1", "property": "quasiparticle band gap", "method": {"name": "G₀W₀ from r²SCAN with the DFT code's correction for the incomplete basis, without phonons or spin–orbit coupling, but for the values that name the coupling", "program": "The DFT code, with the basis correction from", "known_error": "In our tests on 29 compounds of Ag, G₀W₀ from r²SCAN with the basis correction and the self-energy's diagonal alone missed 16 measured band gaps by 0.2 eV on average (by 7% in the median) and by 0.4 at worst, and was too wide in 4 and too narrow in 12. It lay from 0.27 eV below to 0.70 eV above the 13 measured optical gaps, which excitons can lower, and differed from them by 9% in the median. Spin–orbit coupling was included in those tests."}, "notes": ["For the gap with spin–orbit coupling, each band edge is moved as the coupling moves it in r²SCAN.", "Coordinates of k are in the reciprocal axes of the conventional cell."], "structure": {"cell": {"a": 4.399, "b": 8.867, "c": 6.255}, "sites": [["Ag", "2a", 0, 0.1382, 0], ["Al", "2a", 0, 0.6304, 0.0398], ["Te", "2a", 0, 0.3835, 0.2838], ["Te", "2a", 0, 0.8753, 0.2414]], "relaxed_in": "r²SCAN+rVV10", "starting_structure": "a calculated one from the Alexandria database"}, "values": {"band_gap_eV": 0.96, "gap_type": "indirect", "valence_top_at": "zone-boundary point k = (0, 0.5, 0)", "conduction_bottom_at": "Γ", "least_direct_gap_eV": 1.06, "least_direct_gap_at": "Γ", "numerical_error_eV": 0.25, "quasiparticle_weight_at_valence_top": 0.75, "quasiparticle_weight_at_conduction_bottom": 0.77, "gap_between_the_same_states_in_r²SCAN_eV": 0.36, "gap_between_the_same_states_with_bare_exchange_eV": 5.9, "band_gap_with_spin_orbit_eV": 0.97, "gap_type_with_spin_orbit": "indirect, but nearly direct", "least_direct_gap_with_spin_orbit_eV": 1.02}, "measured": ["Measured on AgAlTe2 (I-42d): band gap 2.3 eV.", "Measured on AgAlTe2 (chalcopyrite, I-42d): band gap 2.27 eV (300 K).", "Measured on AgAlTe2 (I-42d): band gap 2.35 eV.", "Measured on AgAlTe2 (chalcopyrite, I-42d): band gap 2.35 eV.", "Measured on AgAlTe2 (chalcopyrite, I-42d): band gap 2.27 eV (direct)."], "ground_state": {"method": "r²SCAN+rVV10", "program": "dft", "energy_above_hull_meV_per_atom": 82, "band_gap_eV": 0.34, "band_gap_with_spin_orbit_eV": 0.35, "magnetic_order": "none"}, "notes_on_the_results": {"notes": ["G₀W₀ starts from r²SCAN without rVV10, whose gap on this structure is 0.36 eV.", "On 64 k-points, with the screening and the empty bands cut off at 100 eV, G₀W₀'s gap is an unconverged 0.73 eV between the final edge states. Extrapolating the mesh, from 40 and 64 points, changes that by +0.04 eV. The DFT code's own correction for the incomplete basis, taken from two further runs on that finer mesh, one without it and one with it and with the program's own choice of bands and screening cutoff, changes it by +0.18 eV. The numerical error is about ±0.25 eV, mostly from the basis. The basis's share of that error isn't measured for this crystal, but is taken as 40% of the correction, and at least 0.25 eV.", "The compact d levels of Ag converge very slowly with the basis in GW, so where they form a band edge, the gap rests on the DFT code's correction for that basis, and may be off by a few tenths of an eV.", "Spin–orbit coupling changes r²SCAN's gap by under 0.02 eV.", "As is usual, this G₀W₀ takes only the self-energy's diagonal, and linearises the quasiparticle equation. The weights Z are from the runs without the basis correction.", "The DFT code gives the quasiparticle levels and their correction for the basis, and our own scripts extrapolate them in k-points and interpolate them onto a denser mesh of k-points.", "The remaining notes are on the crystal's structure and ground state.", "The crystal lies 82 meV per atom above another structure of this formula, a measured one (COD 1509169) in space group I-42d."]}, "run_times": {"this_property": ["G₀W₀@r²SCAN quasiparticle energies with their ground state, 2 runs (8 atoms, 608 bands, 100 eV screening cutoff): 56 s (64 k-points) and 93 s (40 k-points) on 16 vCPUs.", "r²SCAN+rVV10 single point with band energies (8 atoms, 96 k-points, bands at 25 k-points): 9 s on 4 vCPUs (AMD EPYC).", "G₀W₀@r²SCAN quasiparticle energies without the basis correction, with their ground state (8 atoms, 64 k-points, 608 bands, 100 eV screening cutoff): 14 min on 4 vCPUs (Intel Xeon).", "G₀W₀@r²SCAN quasiparticle energies with the basis correction, with their ground state (8 atoms, 64 k-points, 365 bands, 100 eV screening cutoff): 15 min on 4 vCPUs (Intel Xeon).", "r²SCAN single point, 2 runs (8 atoms): 8 s (36 k-points) and 16 s (144 k-points) on 4 vCPUs (AMD EPYC).", "r²SCAN single point with band energies (8 atoms, 96 k-points, bands at 127 k-points): 15 s on 16 vCPUs (AMD EPYC).", "r²SCAN single point with band energies (8 atoms, 96 k-points, bands at 16 k-points): 16 s on 4 vCPUs (AMD EPYC).", "r²SCAN+SOC single point with band energies (8 atoms, 72 k-points, with a search for the band edges over many further k-points): 14 s on 16 vCPUs (AMD EPYC).", "Together these used 2.8 vCPU-hours."]}}